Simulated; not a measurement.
{"material": "amorphous SiO₂/largely crystalline HfO₂ with an oxide layer of 50% W and 50% Yb, at 10.9×10¹⁴ cations/cm²", "family": "thinner and thicker dipole layers between amorphous silica and largely crystalline hafnia", "design": {"dopant": "Yb", "codopant": "W", "share": 50, "cations": 12}, "added_cations_1e14_per_cm2": {"W": 5.44, "Yb": 5.44}, "method": "Learned potentials made this structure. NEP89 quenched the two films, and PET-MAD relaxed them, and then, with every mass set to 25 u, melted the middle of the stack at 5000 K, held it at 3200 K for 4.5 ps, cooled it to 1400 K in 9 ps and then to 100 K, and relaxed it. r²SCAN in VASP at 420 eV (PAW, Γ point, dipole correction) then relaxed it for up to 12 steps, towards 0.12 eV/Å. Atoms tagged 0 stayed where the potentials put them, and those tagged 2 moved as one body. A threshold shift is the vacuum step of a blank, which is the same stack with a layer of HfO₂, less this stack's. The learned potential is poor for open 4f shells, so it melted Lu in place of Yb, and only the DFT relaxation tells the two apart. There Yb is trivalent, with its 4f electrons held in the core, so their levels are left out of the gap. Our DFT code has no PAW file of Eu, Gd or Yb with 4f in the core, so VASP calculated these cells. The undoped ones are our DFT code's. The blank's layer has as many cations as this one. What HSE06 adds to the blank is taken from a blank with eight. No cell was tested for whether bonds still join the silica to the hafnia.", "check_against_measurements": "At this dose the method failed its check. With La, Al and Y, mean shifts from the blank were 0.37 V off, where predicting no shift gives 0.29, though the three came out in the measured order. From the stack with no layer, which wasn't the check's zero, they were 0.20 V off. The measured values were interpolated or scaled from other doses, and the other elements and quantities are unchecked at this one. No measured shift was compared for W. No measured shift was compared for Yb.", "limits": "There is no silicon channel, gate metal or fixed charge, and the layer was put at the interface by hand. The potentials have no explicit long-range electrostatics. PET-MAD's energies favour large dipoles more than r²SCAN's do, so it probably exaggerates differences between layers. The slab's free faces can set its gap. The melt's height is fixed by an assumed volume for each oxide, which the added thickness mostly repeats.", "note": "This is one small glass. Its step scatters from glass to glass by 0.6 to 1.2 V, depending on the layer, so only the mean of many is a prediction. A state's shares are of its weight inside VASP's PAW spheres, and another division would give other shares.", "zero_of_the_shifts": "The blank only adds HfO₂ to HfO₂, which should shift nothing, yet its vacuum step lies 0.41 ± 0.05 V from that of the stack with no layer, for an unknown cause. So the zero of these shifts is unsure by about that much, and those from the blank were mostly more negative than the measured ones. This layer's mean shift is negative from the blank and positive from the stack with no layer, so the calculation doesn't show which way it moves a threshold.", "threshold_shift_of_all_cells_V": {"mean": -0.281, "standard_error": 0.092, "cells": 128, "mean_from_the_stack_with_no_layer": 0.129}, "r2SCAN": {"vacuum_step_hafnia_less_silica_eV": -0.77, "slab_gap_eV": 2.337, "highest_filled_state_shares": {"O": 0.93, "Si": 0.0, "Hf": 0.07, "W": 0.0, "Yb": 0.0}, "lowest_empty_state_shares": {"O": 0.27, "Si": 0.01, "Hf": 0.02, "W": 0.68, "Yb": 0.02}, "threshold_shift_V": -0.838, "largest_force_left_eV_per_angstrom": 0.077, "dopants": {"W": {"effective_coordination_number": 4.61, "oxygen_bond_angstrom": 1.845, "share_of_its_oxygens_on_Si": 0.17, "share_of_its_oxygens_on_Hf": 0.62}, "Yb": {"effective_coordination_number": 5.87, "oxygen_bond_angstrom": 2.239, "share_of_its_oxygens_on_Si": 0.31, "share_of_its_oxygens_on_Hf": 0.66}}, "Si_O_Si_bridges": 40, "oxygens_on_one_Si": 16, "O_O_bonds": 0}, "structure_from_the_learned_potentials": {"cell_angstrom": [10.5, 10.5, 32.0], "elements": "O Si O O O O Si O O O Si O O O Si O O Si O Si O Si O O O Si O Si Si O Si Si O O O O Si O O O O O Si O O O O O Si Si Si Si O O O O O O O O Si O O Si Si Si O O Si O Si O Hf O O O Hf Hf Hf O O O Hf Hf O O O Hf Hf O O Hf O O O O Hf O O Hf Hf Hf O O O O O O Hf O Hf O O O O O Hf O Hf Hf O Hf O Hf O O O O O O Hf O Hf O O O O O Hf Hf O O O O O O W W Yb W O Yb O O O O O Yb O O Yb O W O O O W Yb O O W O O O O O O O O O Yb O O", "tags": "101011110110010110111010100010111101110000100001001010100100000101101100222222211122122112121111122112221122211121212121212121212211221212111211111111111111111111111111111111111111111", "positions_angstrom": [[7.743, 2.242, 11.174], [9.276, 6.598, 8.997], [1.112, 9.857, 10.032], [2.996, 5.014, 5.28], [9.942, 3.773, 11.224], [5.337, 8.17, 11.025], [6.764, 1.577, 18.882], [8.822, 10.325, 10.441], [1.563, 6.036, 7.011], [8.91, 6.21, 10.505], [10.377, 10.493, 10.943], [9.256, 2.443, 7.564], [2.486, 1.594, 9.004], [0.467, 6.386, 15.504], [8.118, 1.306, 7.453], [6.226, 0.122, 11.073], [3.648, 6.324, 12.059], [5.619, 5.34, 8.551], [2.869, 0.799, 11.356], [2.507, 0.207, 9.886], [9.064, 2.147, 13.391], [3.418, 9.474, 7.534], [0.641, 9.321, 15.155], [8.483, 7.932, 8.478], [10.343, 3.912, 14.851], [4.455, 5.193, 5.983], [5.246, 6.572, 5.62], [1.819, 4.564, 6.347], [2.633, 2.187, 12.13], [4.248, 5.209, 7.64], [0.48, 5.286, 14.301], [0.628, 3.07, 10.381], [5.898, 7.63, 15.396], [6.806, 0.735, 20.239], [0.328, 7.123, 8.943], [6.094, 6.444, 12.723], [5.593, 9.466, 12.041], [2.099, 5.057, 13.977], [0.644, 3.569, 8.851], [4.739, 2.2, 7.697], [10.146, 8.079, 6.569], [4.772, 8.794, 6.958], [9.075, 5.847, 12.067], [6.522, 4.073, 8.032], [7.016, 1.912, 6.419], [3.622, 9.763, 9.136], [6.17, 6.789, 8.078], [1.819, 2.06, 13.498], [5.922, 2.996, 6.941], [5.887, 7.631, 6.705], [7.528, 0.828, 10.403], [8.675, 8.676, 7.053], [0.196, 1.552, 10.603], [8.685, 10.321, 7.102], [2.046, 3.33, 11.146], [0.257, 4.085, 6.244], [2.465, 3.141, 6.868], [8.558, 7.212, 12.78], [2.119, 8.528, 7.387], [7.323, 1.287, 8.868], [10.026, 3.853, 7.697], [3.101, 0.407, 6.801], [5.366, 3.873, 5.681], [5.14, 6.62, 11.396], [0.922, 7.451, 7.45], [8.727, 3.088, 12.131], [4.48, 2.6, 15.612], [9.201, 5.213, 8.098], [3.296, 6.09, 13.612], [5.382, 5.556, 10.171], [3.167, 1.871, 7.549], [7.318, 8.254, 6.215], [9.673, 2.479, 25.191], [8.318, 9.483, 26.651], [3.067, 5.978, 26.661], [8.318, 5.978, 26.653], [9.686, 5.978, 25.184], [7.016, 4.226, 26.29], [9.685, 9.48, 25.182], [6.187, 3.056, 19.217], [9.262, 3.884, 20.776], [1.471, 3.141, 19.942], [1.771, 7.728, 26.291], [7.023, 7.729, 26.282], [9.183, 9.571, 17.383], [8.259, 0.743, 24.701], [5.868, 2.481, 26.719], [4.056, 0.985, 16.954], [6.354, 7.451, 22.68], [3.009, 4.221, 24.71], [1.02, 7.714, 17.78], [1.763, 0.731, 26.298], [4.669, 10.007, 15.808], [10.014, 1.414, 15.946], [3.784, 2.446, 23.061], [3.532, 7.879, 17.66], [2.796, 7.764, 22.567], [0.615, 2.479, 26.72], [5.538, 4.226, 24.906], [5.705, 10.066, 21.379], [10.114, 8.172, 16.234], [4.433, 5.979, 25.188], [0.29, 4.226, 24.908], [5.878, 5.984, 26.711], [2.471, 5.246, 18.586], [9.517, 2.182, 22.953], [3.022, 7.731, 24.707], [5.537, 0.733, 24.906], [4.421, 2.48, 25.197], [2.62, 8.037, 20.358], [2.809, 0.535, 22.704], [1.682, 9.337, 22.845], [5.879, 9.477, 26.712], [1.918, 6.071, 22.671], [5.548, 7.73, 24.894], [3.111, 7.339, 14.601], [7.016, 0.732, 26.29], [1.024, 10.078, 19.056], [4.433, 9.48, 25.19], [6.389, 6.091, 16.862], [3.059, 2.482, 26.679], [2.308, 1.205, 19.676], [8.26, 4.22, 24.702], [4.594, 4.36, 19.02], [0.626, 5.982, 26.715], [5.655, 8.176, 20.77], [3.067, 9.482, 26.662], [3.841, 0.525, 20.901], [0.289, 0.733, 24.907], [3.008, 0.742, 24.712], [2.956, 4.319, 22.537], [6.693, 7.919, 17.923], [1.765, 4.226, 26.297], [8.31, 2.481, 26.67], [5.95, 0.747, 17.754], [0.3, 7.73, 24.898], [1.144, 1.886, 17.794], [8.273, 7.731, 24.697], [9.911, 0.743, 18.14], [1.191, 2.325, 15.394], [8.726, 6.431, 18.844], [0.625, 9.476, 26.714], [9.907, 1.416, 20.054], [2.468, 0.804, 15.731], [6.629, 3.224, 14.056], [8.212, 1.935, 18.152], [1.376, 3.812, 18.251], [7.152, 7.36, 14.005], [2.622, 6.236, 16.587], [4.926, 3.373, 14.11], [7.519, 6.55, 21.367], [8.296, 2.805, 15.51], [4.281, 9.461, 22.972], [7.548, 0.8, 15.317], [4.173, 2.71, 12.593], [7.411, 4.316, 16.894], [6.738, 9.098, 13.169], [3.019, 9.549, 14.506], [8.283, 8.892, 19.993], [3.329, 10.281, 18.431], [8.109, 4.292, 18.955], [8.133, 4.58, 12.51], [10.323, 2.618, 21.466], [6.252, 5.627, 18.999], [3.569, 2.546, 18.48], [0.008, 5.759, 12.835], [7.47, 7.433, 19.649], [6.743, 9.634, 16.338], [8.409, 8.566, 15.07], [1.14, 3.59, 22.329], [2.311, 8.654, 18.732], [4.26, 9.76, 12.873], [4.546, 5.137, 14.238], [1.404, 1.203, 21.491], [10.445, 10.124, 12.477], [10.22, 4.306, 18.06], [7.728, 6.011, 15.074], [4.586, 6.372, 23.001], [2.01, 3.898, 16.442], [4.571, 5.318, 17.017], [9.286, 0.033, 14.202], [3.942, 4.49, 20.818], [6.866, 9.327, 22.767]]}, "structure_after_r2SCAN": {"cell_angstrom": [10.5, 10.5, 32.0], "elements": "O Si O O O O Si O O O Si O O O Si O O Si O Si O Si O O O Si O Si Si O Si Si O O O O Si O O O O O Si O O O O O Si Si Si Si O O O O O O O O Si O O Si Si Si O O Si O Si O Hf O O O Hf Hf Hf O O O Hf Hf O O O Hf Hf O O Hf O O O O Hf O O Hf Hf Hf O O O O O O Hf O Hf O O O O O Hf O Hf Hf O Hf O Hf O O O O O O Hf O Hf O O O O O Hf Hf O O O O O O W W Yb W O Yb O O O O O Yb O O Yb O W O O O W Yb O O W O O O O O O O O O Yb O O", "tags": "101011110110010110111010100010111101110000100001001010100100000101101100222222211122122112121111122112221122211121212121212121212211221212111211111111111111111111111111111111111111111", "positions_angstrom": [[7.805, 2.238, 11.188], [9.276, 6.598, 8.997], [1.113, 9.859, 9.982], [2.996, 5.014, 5.28], [9.998, 3.788, 11.205], [5.439, 8.172, 10.99], [7.027, 1.586, 18.821], [8.842, 10.331, 10.392], [1.563, 6.036, 7.011], [8.944, 6.182, 10.499], [10.39, 10.486, 10.903], [9.256, 2.443, 7.564], [2.486, 1.594, 9.004], [0.65, 6.375, 15.459], [8.118, 1.306, 7.453], [6.257, 0.144, 11.067], [3.768, 6.33, 12.034], [5.619, 5.34, 8.551], [2.898, 0.771, 11.349], [2.512, 0.202, 9.882], [9.212, 2.15, 13.374], [3.418, 9.474, 7.534], [0.864, 9.298, 15.114], [8.483, 7.932, 8.478], [10.543, 3.874, 14.871], [4.455, 5.193, 5.983], [5.246, 6.572, 5.62], [1.819, 4.564, 6.347], [2.73, 2.169, 12.125], [4.248, 5.209, 7.64], [0.644, 5.25, 14.281], [0.681, 3.059, 10.376], [6.107, 7.637, 15.385], [7.059, 0.722, 20.163], [0.328, 7.123, 8.943], [6.239, 6.448, 12.683], [5.68, 9.456, 12.02], [2.255, 5.035, 13.922], [0.644, 3.569, 8.851], [4.739, 2.2, 7.697], [10.146, 8.079, 6.569], [4.772, 8.794, 6.958], [9.199, 5.806, 12.048], [6.522, 4.073, 8.032], [7.016, 1.912, 6.419], [3.622, 9.763, 9.136], [6.17, 6.789, 8.078], [1.97, 2.036, 13.523], [5.922, 2.996, 6.941], [5.887, 7.631, 6.705], [7.557, 0.84, 10.402], [8.675, 8.676, 7.053], [0.216, 1.552, 10.602], [8.685, 10.321, 7.102], [2.1, 3.301, 11.145], [0.257, 4.085, 6.244], [2.465, 3.141, 6.868], [8.738, 7.213, 12.735], [2.119, 8.528, 7.387], [7.323, 1.287, 8.868], [10.026, 3.853, 7.697], [3.101, 0.407, 6.801], [5.366, 3.873, 5.681], [5.256, 6.626, 11.379], [0.922, 7.451, 7.45], [8.808, 3.081, 12.131], [4.596, 2.588, 15.526], [9.201, 5.213, 8.098], [3.447, 6.074, 13.582], [5.446, 5.538, 10.169], [3.167, 1.871, 7.549], [7.318, 8.254, 6.215], [9.877, 2.47, 25.089], [8.522, 9.474, 26.55], [3.271, 5.969, 26.56], [8.521, 5.969, 26.551], [9.89, 5.968, 25.083], [7.22, 4.217, 26.189], [9.889, 9.471, 25.081], [6.448, 3.062, 19.159], [9.536, 3.873, 20.702], [1.746, 3.131, 19.92], [1.975, 7.719, 26.19], [7.226, 7.72, 26.181], [9.445, 9.566, 17.321], [8.463, 0.734, 24.599], [6.072, 2.472, 26.618], [4.304, 0.99, 16.911], [6.591, 7.485, 22.637], [3.213, 4.212, 24.608], [1.266, 7.701, 17.696], [1.967, 0.722, 26.197], [4.911, 10.035, 15.757], [10.241, 1.41, 15.913], [4.023, 2.428, 22.978], [3.786, 7.891, 17.544], [3.034, 7.736, 22.481], [0.819, 2.47, 26.619], [5.742, 4.217, 24.805], [5.952, 10.083, 21.32], [10.329, 8.15, 16.182], [4.637, 5.97, 25.087], [0.494, 4.217, 24.806], [6.082, 5.975, 26.609], [2.747, 5.269, 18.566], [9.724, 2.148, 22.87], [3.226, 7.722, 24.605], [5.741, 0.724, 24.805], [4.625, 2.471, 25.096], [2.895, 8.025, 20.282], [3.05, 0.506, 22.62], [1.94, 9.321, 22.735], [6.083, 9.468, 26.611], [2.174, 6.04, 22.537], [5.752, 7.721, 24.793], [3.293, 7.312, 14.588], [7.22, 0.722, 26.188], [1.285, 10.073, 18.955], [4.637, 9.471, 25.089], [6.628, 6.097, 16.829], [3.263, 2.473, 26.578], [2.557, 1.2, 19.618], [8.464, 4.211, 24.601], [4.872, 4.356, 18.967], [0.83, 5.973, 26.614], [5.936, 8.211, 20.698], [3.271, 9.473, 26.561], [4.091, 0.527, 20.819], [0.493, 0.724, 24.806], [3.212, 0.733, 24.61], [3.196, 4.293, 22.454], [6.982, 7.916, 17.864], [1.968, 4.217, 26.196], [8.514, 2.472, 26.568], [6.196, 0.771, 17.689], [0.504, 7.72, 24.796], [1.372, 1.915, 17.741], [8.477, 7.722, 24.596], [10.161, 0.738, 18.074], [1.426, 2.321, 15.43], [8.996, 6.422, 18.821], [0.829, 9.467, 26.612], [10.184, 1.387, 19.964], [2.674, 0.782, 15.757], [6.8, 3.167, 14.029], [8.473, 1.945, 18.094], [1.651, 3.834, 18.233], [7.334, 7.373, 13.954], [2.868, 6.221, 16.548], [5.088, 3.357, 14.031], [7.793, 6.6, 21.356], [8.512, 2.796, 15.489], [4.519, 9.444, 22.88], [7.776, 0.79, 15.3], [4.288, 2.691, 12.521], [7.658, 4.333, 16.859], [6.848, 9.086, 13.123], [3.21, 9.523, 14.553], [8.587, 8.908, 19.947], [3.589, 10.285, 18.374], [8.368, 4.307, 18.913], [8.225, 4.572, 12.521], [10.581, 2.586, 21.403], [6.509, 5.636, 18.956], [3.803, 2.558, 18.407], [0.127, 5.694, 12.823], [7.741, 7.449, 19.623], [6.96, 9.623, 16.305], [8.618, 8.574, 15.021], [1.388, 3.544, 22.297], [2.565, 8.649, 18.649], [4.347, 9.734, 12.854], [4.706, 5.127, 14.202], [1.656, 1.175, 21.412], [10.478, 10.081, 12.423], [10.486, 4.336, 18.032], [7.91, 6.007, 15.025], [4.821, 6.391, 22.911], [2.256, 3.932, 16.404], [4.826, 5.312, 16.974], [9.505, 0.044, 14.216], [4.217, 4.453, 20.752], [7.096, 9.356, 22.714]]}, "run_times": ["melt and quench of 2 cells with the learned potential PET-MAD, 64 runs (183 atoms): 2,363 to 5,221 s each on 4 vCPUs (AMD EPYC, Intel Xeon).", "r²SCAN relaxation in VASP, 128 runs (183 atoms): 1,918 to 6,652 s each on 16 vCPUs (AMD EPYC, Intel Xeon).", "HSE06 single point in VASP, 4 runs (183 atoms): 1,917 to 3,871 s each on 16 vCPUs (AMD EPYC)."]}